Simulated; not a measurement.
{"formula": "Be4MnSe5", "space_group": "I-4", "property": "relaxed structure and formation energy", "method": {"name": "r²SCAN", "program": "dft", "known_error": "On compounds other than oxides and halides in our tests, it missed measured formation enthalpies by 0.06 eV per atom and volumes by 1.6% on average. Its competing phases and elements may have used any of our builds. Put on one zero, their energies agreed within 0.13 meV per atom in nine of ten, but about one magnetic run in fifty ended in another state."}, "notes": ["A learned potential took the relaxation's first steps, and DFT finished it. No distortion of lower symmetry was looked for, except any that an order of spins or orbitals brings, so the crystal may be unstable against one.", "The hull is built from a list of measured and predicted phases of these elements, in the same method. Most of those were relaxed by a learned potential and then loosely by DFT, which in a few left the potential's cell as it was.", "In our tests the cohesive energies of 22 transition metals missed by 0.4 eV per atom on average, and a compound carries its elements' errors in proportion.", "A label such as Se1 counts that element's sites, in the structure's order.", "The formation energy is relative to hcp Be, antiferromagnetic δ-Mn (lower in r²SCAN than its usual form) and trigonal Se.", "Its gap is called direct or indirect in the zone of the magnetic cell, which is twice as large as the crystal's primitive cell and folds its bands.", "r²SCAN can choose the wrong magnetic order, or give one to a crystal that really has none."], "caution": "Some of these results are doubtful; see the notes after them.", "structure": {"cell": {"a": 8.366, "c": 5.327}, "sites": [["Be", "8g", 0.0993, 0.3055, 0.502], ["Mn", "2a", 0, 0, 0], ["Se", "2c", 0, 0.5, 0.25], ["Se", "8g", 0.1095, 0.7848, 0.7233]], "relaxed_in": "r²SCAN", "before_relaxation": {"source": "a calculated one, made by putting other elements into a structure from the Materials Project or the Crystallography Open Database and relaxing it with the learned potential PET-OMat", "space_group": "I-4", "cell": {"a": 8.401, "c": 5.324}, "sites": [["Be", "8g", 0.0997, 0.3053, 0.5014], ["Mn", "2a", 0, 0, 0], ["Se", "2c", 0, 0.5, 0.25], ["Se", "8g", 0.1087, 0.7857, 0.7248]]}}, "values": {"formation_energy_eV_per_atom": -0.902, "energy_above_hull_meV_per_atom": 36, "cohesive_energy_eV_per_atom": 4.01, "band_gap_eV": 2.55, "gap_is_direct": false, "least_direct_gap_eV": 2.8, "density_g_per_cm3": 4.33, "volume_Å3_per_atom": 18.64, "magnetic_order": "antiferromagnetic", "kind_of_order_is_decided_in_this_method": true, "net_moment_μB_per_formula_unit": 0.0, "dimensions_of_bonding": 3, "is_polar": false, "nearest_neighbours_Å": {"Be–Se": 2.24, "Mn–Se": 2.5}, "neighbours": {"Be": "4 Se (1 at 2.24, 2 at 2.25 and 1 at 2.27 Å) [BeSe₄ tetrahedron, angles 106 to 114°]", "Mn": "4 Se at 2.50 Å [MnSe₄ tetrahedron]", "Se1": "4 Be at 2.27 Å", "Se2": "3 Be (1 at 2.24 and 2 at 2.25 Å) and 1 Mn at 2.50 Å"}, "shortest_distances_of_other_pairs_Å": {"Be–Be": 3.65, "Be–Mn": 3.73}, "lowest_mixture_of_other_formulas": [{"formula": "BeSe", "space_group": "F-43m", "share_of_atoms": 0.8, "formation_energy_eV_per_atom": -0.939, "structure_is_from": "the Materials Project"}, {"formula": "MnSe", "space_group": "F-43m", "share_of_atoms": 0.2, "formation_energy_eV_per_atom": -0.94, "structure_is_from": "the Materials Project"}], "energy_above_that_mixture_meV_per_atom": 36}, "notes_on_the_results": {"notes": ["Through its 4 Se, Be shares corners with 9 Be (Be–Se–Be 107 to 116°) and 3 Mn. Through its 4 Se, Mn shares corners with 12 Be.", "The MnSe in the mixture lies 40 meV per atom below its usual form, which is in space group Fm-3m (COD 1541251).", "Another structure of this formula, one built by analogy with a form of Zn₄MnSe₅, in space group Cm, lies 4 meV per atom below the crystal, which counts as a tie, and has nearly the same volume.", "Without a U, the gap in r²SCAN of a compound with moments on an open d shell can be several times too narrow."]}, "run_times": {"relaxation_and_ground_state": ["r²SCAN single point, 7 runs (spin-polarised): from 9 s (10 atoms, 45 k-points, light settings) to 29 s (10 atoms, 256 k-points) on 4 vCPUs (Intel Xeon), summing to 97 s.", "r²SCAN single point, 2 runs (20 atoms, spin-polarised): 12 s (48 k-points, light settings) and 28 s (128 k-points) on 16 vCPUs (Intel Xeon).", "r²SCAN relaxation (10 atoms, 45 k-points, spin-polarised, 4 steps): 17 s on 4 vCPUs (Intel Xeon).", "r²SCAN single point with band energies, 2 runs (20 atoms, 128 k-points, spin-polarised): 58 s (bands at 112 k-points) and 77 s (bands at 90 k-points) on 16 vCPUs (Intel Xeon).", "Together these used 54 vCPU-minutes."]}}